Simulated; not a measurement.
{"property": "adsorption energy beyond DFT", "adsorbate": "RuCp2", "adsorbate_name": "bis(cyclopentadienyl)ruthenium", "adsorbate_formula": "C10H10Ru", "surface": "bare α-Al₂O₃(0001)", "series": ["Adsorption of compounds of Ru on bare α-Al₂O₃(0001), changing the ligands", "Adsorption of the compounds MCp2 on bare α-Al₂O₃(0001), changing the central atom M", "Adsorption of RuCp2 on bare oxides, changing the oxide", "Adsorption of RuCp2 on bare Al₂O₃, changing its form and face", "Adsorption of RuCp2 on α-Al₂O₃(0001), changing how the surface is ended"], "definition": "The energy of the slab with one adsorbate, less those of the relaxed clean slab and the free adsorbate, so that a negative one means binding. It has no zero-point, thermal or spin–orbit term.", "slab": "The slab was cut from the bulk crystal, with 4 Al–O₃–Al layers, of which the lowest is held. Its back is bare and relaxed. Its cell has 56 Al and 84 O, and one adsorbate on one side, which is 0.73 per nm².", "structures": "A value beyond DFT is from single points on r²SCAN+rVV10's lattice and structures, and not at its own minimum. The structure with the adsorbate is the lowest found in which it stays whole, from poses that learned potentials proposed. Its Ru is bonded to 1 Al of the surface.", "methods": {"RPA": "Exact exchange and the RPA's correlation on PBEsol's orbitals, with PAW, cutoffs of 570 eV for the orbitals and 200 eV for the response, and the DFT code's own corrections for that cutoff and for the mesh. It takes the whole slab, without spin, in a cell 24 Å high, with the Γ point, and the free adsorbate in a box. rSE adds renormalised single excitations.", "the functionals": "Plane-wave PAW DFT, with a dipole correction and Gaussian smearing of 0.01 eV, extrapolated to none. r²SCAN+rVV10 relaxed the slabs at a cutoff of 570 eV with the Γ point. rev-vdW-DF2, RPBE-D3, HSE06-D3 and ωB97M-V are self-consistent single points on those structures, at 510 eV (570 for ωB97M-V). D3 is the dftd3 library's, with zero damping for RPBE and Becke–Johnson damping for HSE06. The free adsorbate is in a box, at Γ, relaxed from a conformer that the learned potential OrbMol chose. The DFT code's cutoffs are the middle of a smooth edge, and its single points have its search for lower electronic states. The slab's runs have no spin, and that with the adsorbate was tested for a magnetic state."}, "known_errors": {"beyond DFT": "This sort of face and adsorbate is unchecked against measurements. Against 25 measured energies of small molecules on bare MgO, TiO₂ and ZnO, RPA+rSE erred by 0.15 eV (24%) on average, nearly all by binding too strongly, which met our marks; RPA erred by 0.09 eV (15%) on average, which met our marks; r²SCAN+rVV10 erred by 0.12 eV (20%) in the same cases. In 76 adsorptions on covalent faces, mostly weak ones (with a median of 0.4 eV), correcting a cluster to CCSD(T) moved RPA+rSE by 0.03 eV (6%) on average, and the RPA alone lay 0.09 eV (17%) from the result. In tests of convergence alone, a finer mesh or a higher response cutoff moved the RPA by 0.01 eV (1%) on average.", "the functionals": "Against 25 measured energies of small molecules on bare MgO, TiO₂ and ZnO, r²SCAN+rVV10 passed our check. It missed them by 0.12 eV on average (20% of their mean), always binding too strongly, and changes between like cases by 0.08 eV (23%). The other methods' errors in the energies were 9% in rev-vdW-DF2, 17% in RPBE-D3, 24% in HSE06-D3 and 19% in ωB97M-V. None of those adsorbates had Ru, so this case counts as unchecked. In 76 adsorptions of molecules on silicon and, less often, its oxide and nitride, mostly weak ones, the mean differences from our values corrected to CCSD(T) were 8% (0.05 eV) for r²SCAN+rVV10, 10% for rev-vdW-DF2, 12% for ωB97M-V, 15% for RPBE-D3 and 17% for HSE06-D3. In 70 random cases, two searches that were at least as thorough as this one differed by over 0.05 eV in five (by up to 1.2 eV, or about 50%), and in a sixth only one of them found a minimum with the molecule whole. So a lower structure is missed in a few per cent or more. In 25 cases, 1.3 to 2 times the area moved the energy by 0.02 eV on average (1%), and 0.19 at most. In 27 cases on nine crystalline faces, a slab half as thick again moved it by 0.01 eV on average (1%) and 0.08 at most, but on rutile TiO₂(110) the thickness moved it by up to 0.3 eV (12%)."}, "adsorption_energy_eV": {"RPA+rSE": -1.27, "RPA": -1.06, "r²SCAN+rVV10": -1.36, "rev-vdW-DF2": -1.19, "RPBE-D3": -1.41, "HSE06-D3": -1.55, "ωB97M-V": -1.44}, "agreement": "All the methods agree on the sign.", "parts_of_RPA+rSE_eV": {"without_correlation": 0.63, "RPA_correlation": -1.69, "single_excitations": -0.21}, "structure": {"about": "In Å, from the slab's nearest atom, with z along the outward normal.", "cell_ang": [[12.576, 0.0, 0.0], [-6.288, 10.891, 0.0], [0.0, 0.0, 28.0]], "adsorbate": ["Ru -2.23 -2.07 3.46", "C -0.76 -3.59 4.04", "C -1.20 -3.90 2.72", "C -2.62 -4.14 2.77", "C -3.04 -3.99 4.12", "C -1.90 -3.66 4.91", "H 0.25 -3.36 4.34", "H -0.58 -3.97 1.84", "H -3.23 -4.43 1.94", "H -4.05 -4.11 4.48", "H -1.90 -3.46 5.97", "C -1.90 -0.02 2.69", "C -1.38 -0.13 4.01", "C -2.46 -0.45 4.89", "C -3.65 -0.54 4.11", "C -3.31 -0.28 2.75", "H -1.34 0.26 1.81", "H -0.35 0.00 4.30", "H -2.39 -0.62 5.95", "H -4.64 -0.78 4.48", "H -4.00 -0.23 1.92"], "nearest_atoms_of_the_slab": ["O 0.00 0.00 0.00", "O -0.77 -2.62 -0.03", "O -2.55 -0.46 -0.06", "O -3.54 -3.08 -0.02", "O -5.20 -1.08 0.00", "O -1.67 -5.06 -0.02", "O 0.89 -4.66 0.00", "O -1.62 2.01 -0.01", "O -4.29 -5.73 0.00", "O -4.47 1.53 -0.01", "Al -2.29 -2.05 0.58", "Al -4.06 0.00 -0.89", "Al -3.18 -4.60 -0.88", "Al -1.40 0.51 -1.16", "Al -0.52 -4.10 -1.16", "Al 1.31 1.07 0.04", "Al -5.88 -5.16 0.06", "Al 2.20 -3.60 0.06", "Al -6.78 -0.49 0.06", "Al -1.39 -6.72 0.06", "Al -3.19 2.62 0.09", "O -6.15 -3.49 0.00", "Al 0.37 -1.53 -0.87", "O 1.91 -1.94 -0.01", "O -7.05 1.17 -0.01", "O 1.03 2.73 -0.01", "O 0.19 -7.31 -0.01"]}, "run_times": ["the RPA on PBEsol's orbitals, in the DFT code (161 atoms): 75 s on one H200.", "the RPA on PBEsol's orbitals, in the DFT code (140 atoms): 72 s on one H100.", "the RPA on PBEsol's orbitals, for the free adsorbate, in the DFT code (21 atoms): 56 s on one H200."]}